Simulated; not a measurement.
{"formula": "Na2Cd2IrO6", "space_group": "C2/m", "property": "relaxed structure and formation energy", "method": {"name": "r²SCAN", "program": "dft", "known_error": "On oxides and halides in our tests, it missed measured formation enthalpies by 0.07 eV per atom and volumes by 1% on average. Its competing phases and elements may have used any of our builds. Put on one zero, their energies agreed within 0.13 meV per atom in nine of ten, but about one magnetic run in fifty ended in another state."}, "notes": ["A learned potential took the relaxation's first steps, and DFT finished it. No distortion of lower symmetry was looked for, except any that an order of spins or orbitals brings, so the crystal may be unstable against one.", "The values with spin–orbit coupling rest on a further run, with no atom moved and the spins started along c. All the others leave it out.", "The hull is built from a list of measured and predicted phases of these elements, in the same method. Most of those were relaxed by a learned potential and then loosely by DFT, which in a few left the potential's cell as it was.", "In our tests the cohesive energies of 22 transition metals missed by 0.4 eV per atom on average, and a compound carries its elements' errors in proportion.", "A label such as O1 counts that element's sites, in the structure's order.", "The formation energy is relative to bcc Na, hcp Cd, fcc Ir and O₂ molecules.", "Our list of phases has no other structure of this formula, so none was compared.", "Its gap is called direct or indirect in the zone of the magnetic cell, which is twice as large as the crystal's primitive cell and folds its bands.", "The magnetic orders were compared without spin–orbit coupling, which is strong on Ir, and can change which is lowest.", "r²SCAN can choose the wrong magnetic order, or give one to a crystal that really has none."], "caution": "Some of these results are doubtful; see the notes after them.", "structure": {"cell": {"a": 5.805, "b": 9.516, "c": 5.719, "beta": 110.15}, "sites": [["Na", "4g", 0, 0.171, 0], ["Cd", "4h", 0, 0.3404, 0.5], ["Ir", "2c", 0, 0, 0.5], ["O", "4i", 0.2082, 0, 0.2958], ["O", "8j", 0.2053, 0.1467, 0.7038]], "relaxed_in": "r²SCAN", "before_relaxation": {"source": "a calculated one from the Alexandria database", "space_group": "C2/m", "cell": {"a": 5.898, "b": 9.681, "c": 5.798, "beta": 109.66}, "sites": [["Na", "4g", 0, 0.1694, 0], ["Cd", "4h", 0, 0.3407, 0.5], ["Ir", "2c", 0, 0, 0.5], ["O", "4i", 0.2077, 0, 0.2956], ["O", "8j", 0.2045, 0.1463, 0.7016]]}}, "values": {"formation_energy_eV_per_atom": -1.226, "energy_above_hull_meV_per_atom": 47, "cohesive_energy_eV_per_atom": 3.81, "band_gap_eV": 0.55, "gap_is_direct": false, "least_direct_gap_eV": 0.7, "density_g_per_cm3": 6.26, "volume_Å3_per_atom": 13.48, "magnetic_order": "antiferromagnetic", "kind_of_order_is_decided_in_this_method": true, "net_moment_μB_per_formula_unit": 0.0, "formation_energy_with_spin_orbit_eV_per_atom": -1.233, "band_gap_with_spin_orbit_eV": 0.48, "dimensions_of_bonding": 3, "is_polar": false, "nearest_neighbours_Å": {"Ir–O": 1.94, "Cd–O": 2.28, "Na–O": 2.36}, "neighbours": {"Na": "6 O (2 at 2.36, 2 at 2.39 and 2 at 2.61 Å) [NaO₆ octahedron, uneven bonds, angles 72 to 101°]", "Cd": "6 O (4 at 2.28 and 2 at 2.38 Å) and 1 Cd at 3.04 Å [CdO₆ octahedron, angles 72 to 104°]", "Ir": "6 O (4 at 1.94 and 2 at 1.95 Å) [IrO₆ octahedron]", "O1": "1 Ir at 1.95 Å, 2 Cd at 2.28 Å and 2 Na at 2.36 Å", "O2": "1 Ir at 1.94 Å, 2 Cd at 2.28 and 2.38 Å and 2 Na at 2.39 and 2.61 Å"}, "shortest_distances_of_other_pairs_Å": {"Cd–Ir": 3.24, "Na–Na": 3.26, "Na–Cd": 3.28, "Na–Ir": 3.29}, "lowest_mixture_of_other_formulas": [{"formula": "Na4IrO5", "space_group": "P-1", "share_of_atoms": 0.455, "formation_energy_eV_per_atom": -1.471, "structure_is_by_analogy": true}, {"formula": "CdO", "space_group": "Fm-3m", "share_of_atoms": 0.273, "formation_energy_eV_per_atom": -1.257, "structure_is_from": "the Materials Project"}, {"formula": "Cd2Ir2O7", "space_group": "Fd-3m", "share_of_atoms": 0.25, "formation_energy_eV_per_atom": -1.045, "structure_is_from": "OQMD"}, {"formula": "O2", "space_group": "C2/m", "share_of_atoms": 0.023, "formation_energy_eV_per_atom": -0.028, "structure_is_from": "the Materials Project"}], "energy_above_that_mixture_meV_per_atom": 47}, "notes_on_the_results": {"notes": ["Through its 6 O, Na shares edges with 3 Na, 4 Cd and 2 Ir, and corners with 4 Cd and 2 Ir. Through its 6 O, Cd shares edges with 4 Na, 3 Cd and 3 Ir, and corners with 4 Na. Through its 6 O, Ir shares edges with 4 Na and 6 Cd, and corners with 4 Na.", "Without a U, the gap in r²SCAN of a compound with moments on an open d shell can be several times too narrow."]}, "run_times": {"relaxation_and_ground_state": ["The learned potential PET-MAD, first guess at the structure, which DFT may not use (11 atoms): 16 s on 4 vCPUs (AMD EPYC).", "r²SCAN single point, 2 runs (11 atoms): 16 s (192 k-points, light settings) and 18 s (4×4×4 k-mesh, spin-polarised) on 4 vCPUs (Intel Xeon).", "r²SCAN single point, 9 runs (spin-polarised): from 7 s (11 atoms, 192 k-points, light settings) to 36 s (22 atoms, 96 k-points, light settings) on 16 vCPUs, summing to 2.6 min.", "r²SCAN relaxation, 2 runs (spin-polarised): 14 s (11 atoms, 256 k-points, 6 steps) and 43 s (22 atoms, 64 k-points, 5 steps) on 16 vCPUs (Intel Xeon).", "r²SCAN single point with band energies, 4 runs (22 atoms, spin-polarised): from 7 s (48 k-points, bands at 11 k-points) to 48 s (147 k-points, bands at 17 k-points) on 16 vCPUs (Intel Xeon), summing to 1.9 min.", "r²SCAN+SOC single point with band energies (22 atoms, 48 k-points, bands at 11 k-points): 33 s on 16 vCPUs (Intel Xeon).", "Together these used 1.7 vCPU-hours."]}}